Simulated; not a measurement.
{"formula": "LiYPt2Ge2", "space_group": "P-3m1", "property": "plasma frequency and Fermi velocity", "method": {"name": "r²SCAN", "program": "The DFT code and BoltzTraP2 26.3.1", "known_error": "In our tests on 28 metals, its plasma frequencies missed the measured ones by 13% in the median and were mostly too high, most of all in the magnets Fe and FeSn, at 1.7 and 2.6 times the measured."}, "notes": ["BoltzTraP2 interpolated the bands from 238 irreducible k-points. The sums over the Fermi surface are at 300 K, without spin–orbit coupling. The plasma frequency is Drude's, unscreened. All electrons are taken to have one mean free path λ, which isn't calculated. Correlations that make electrons heavier are left out."], "structure": {"cell": {"a": 4.285, "c": 6.623}, "sites": [["Li", "1a", 0, 0, 0], ["Y", "1b", 0, 0, 0.5], ["Pt", "2d", "1/3", "2/3", 0.2085], ["Ge", "2d", "1/3", "2/3", 0.8038]], "relaxed_in": "r²SCAN", "starting_structure": "a calculated one from the Alexandria database"}, "values": {"plasma_frequency_eV": 5.84, "rms_fermi_velocity_1e5_m_per_s": 6.84, "resistivity_times_mean_free_path_1e-16_ohm_m2": 10.9, "lowest_plasma_frequency_eV": 4.27, "highest_plasma_frequency_eV": 6.48, "resistivity_times_mean_free_path_along_best_axis_1e-16_ohm_m2": 9.54, "resistivity_times_mean_free_path_along_worst_axis_1e-16_ohm_m2": 15.4}, "ground_state": {"method": "r²SCAN", "program": "dft", "energy_above_hull_meV_per_atom": 8, "magnetic_order": "none"}, "notes_on_the_results": {"notes": ["The plasma frequency is 6.48 eV in the ab plane and 4.27 along c, with a root mean square of 5.84. On their own k-mesh, these sums have 0.49 states per eV and atom at the Fermi level.", "The resistivity times λ is 9.54 × 10⁻¹⁶ Ω m² in the ab plane and 15.4 along c, with a harmonic mean of 10.9."]}, "run_times": {"this_property": ["r²SCAN single point with band energies, 3 runs (6 atoms, 450 k-points): from 14 s (bands at 94 k-points) to 51 s (bands at 320 k-points) on 4 vCPUs (Intel Xeon), summing to 91 s.", "BoltzTraP2, band interpolation and Boltzmann transport, 2 runs (6 atoms, 5 bands): 12 s (238 irreducible k-points) and 13 s (94 irreducible k-points) on 4 vCPUs (Intel Xeon).", "Together these used 7.7 vCPU-minutes."]}}